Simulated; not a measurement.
{"formula": "SrLaMnO4", "space_group": "I4mm", "property": "magnetocrystalline anisotropy and orbital moments", "method": {"name": "r²SCAN with spin–orbit coupling, by second variation with a local stand-in for r²SCAN's exchange–correlation kernel in the spins' response", "program": "dft", "known_error": "On 20 ferromagnetic metals in our tests, given their measured structures and orders, it had the measured easy direction for 15 and the anisotropy constant within a factor of two for 10, but another order can reverse its sign."}, "notes": ["These values belong to the calculated collinear order, which may well not be the real one, and another order would have others.", "The finest k-mesh has 4,096 points, with 63 empty bands and a smearing of 0.1 eV.", "An element's sites are numbered as they come in the structure.", "The remaining notes are on the crystal's structure and ground state.", "r²SCAN+U can choose the wrong magnetic order, or give one to a crystal that really has none."], "caution": "The crystal's structure or ground state is in some doubt; see the notes after the results.", "structure": {"cell": {"a": 3.847, "c": 12.774}, "sites": [["Sr", "2a", 0, 0, 0], ["La", "2a", 0, 0, 0.2856], ["Mn", "2a", 0, 0, 0.639], ["O", "2a", 0, 0, 0.4682], ["O", "2a", 0, 0, 0.8093], ["O", "4b", 0, 0.5, 0.1469]], "relaxed_in": "r²SCAN+U (U = 1.7 eV on Mn)", "starting_structure": "a calculated one from the Alexandria database"}, "values": {"anisotropy_constant_MJ_per_m3": null}, "ground_state": {"method": "r²SCAN+U", "program": "dft", "energy_above_hull_meV_per_atom": 1, "magnetic_order": "ferromagnetic", "kind_of_order_is_decided_in_this_method": false}, "notes_on_the_results": {"notes": ["None of the figures below is given as a value, since it is an oxide or a halide that comes out as a metal, which is often false and then spoils the anisotropy.", "Spin–orbit coupling is added to the collinear state by second variation. In r²SCAN the spin moments within atomic spheres are Mn 3.30, O1 0.04, O3 0.04 μB. This calculation leaves out the U, so its moments and gap differ from the ground state's. The net spin moment gives μ₀M = 0.49 T.", "The easy axis comes out as c. Spins at right angles to it, along a, cost 0.268 meV per magnetic atom more, so K = 0.45 MJ/m³.", "Orbital moments within atomic spheres, in second variation, with the spins along c and then along a, and positive where parallel to the atom's spin: Mn −0.016 and −0.009 μB.", "The remaining notes are on the crystal's structure and ground state.", "The magnetic order is undecided, since the lowest states are too close to rank with confidence.", "The Mn ions lie on a symmetry axis and, by a rough count from the net moment, may have their d level partly filled, and no run started from a Jahn–Teller distortion that alternates from ion to ion. So r²SCAN+U could have missed a gap that needs such a distortion, or an order of the orbitals or charges.", "The crystal comes out as a metal with its U, which suits insulators: a U favours moments, and an order of charges or orbitals that would open a gap can be missed."]}, "run_times": {"this_property": ["r²SCAN single point with force-theorem magnetic anisotropy (7 atoms, 512 k-points, spin-polarised): 73 s on 4 vCPUs (AMD EPYC).", "r²SCAN single point with force-theorem magnetic anisotropy (7 atoms, 512 k-points, 4,096-point k-mesh for the non-self-consistent bands, spin-polarised): 82 s on 16 vCPUs (AMD EPYC).", "pymatgen, Ewald sums of magnetic dipoles: 1 s on 4 vCPUs (AMD EPYC).", "Together these used 27 vCPU-minutes."]}}